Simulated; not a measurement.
{"formula": "CuIn2PS2", "space_group": "I-4m2", "property": "Seebeck coefficient against doping and temperature", "of": {"carriers": "electrons"}, "method": {"name": "Boltzmann equation at a constant relaxation time, on r²SCAN's bands with spin–orbit coupling", "program": "The DFT code and BoltzTraP2 26.3.1", "known_error": "In our tests on 18 doped crystals with gaps under 1 eV in r²SCAN, it missed 76 measured coefficients by 24 μV/K in the median, and nine in ten by under 100. Our checks add no k-points between the lines that a note describes, so a value can occasionally be off by several times what they show, above all where many bands cross near an edge, as in a supercell."}, "notes": ["The undoped values hang on the gap, and the coefficient above all on the assumption that electrons and holes have the same relaxation time. At 300 K they hold only for a perfect crystal, since a real one's defects can outnumber so few carriers.", "Each mass is that of one parabolic band with as many electrons and the same conductivity or Seebeck coefficient. Those are of the electrons alone, and count the undoped crystal's own among them.", "The values without an axis are for grains of all orientations side by side.", "While one sign of carrier conducts, the coefficient depends on how the relaxation time changes with energy, and not on its length. The second set of values has scattering in proportion to the density of states, which in doped crystals missed measurements by more, nearly always falling short, and sometimes had the wrong sign.", "Doping only moves the Fermi level in the static crystal's bands, which is crude at 10²¹ per cm³. Phonon drag and polarons are left out, and whether the crystal can be so doped or so heated isn't calculated.", "The remaining notes are on the crystal's structure and ground state.", "r²SCAN puts Cu's and Ag's filled d levels too high, so such a compound's gap is typically 0.6 to 1.1 eV too narrow, and can close."], "caution": "Some of these results are doubtful; see the notes after them.", "values": {"net_doping_per_cm3": [1e+18, 1e+19, 1e+20, 1e+21], "seebeck_coefficient_microvolt_per_K": {"300 K": [-174, -63, -24, null], "600 K": [-160, -120, -49, null], "900 K": [-117, -129, -75, null]}, "seebeck_coefficient_with_scattering_by_density_of_states_microvolt_per_K": {"300 K": [null, -17, -1, null], "600 K": [-127, -49, -3, null], "900 K": [-92, -68, -7, null]}, "seebeck_coefficient_by_axis_microvolt_per_K": {"a": {"300 K": [-176, -65, -25, null], "600 K": [-153, -122, -50, null], "900 K": [-104, -125, -76, null]}, "c": {"300 K": [-172, -62, -24, null], "600 K": [-172, -118, -47, null], "900 K": [-139, -136, -72, null]}}, "conductivity_over_relaxation_time_1e18_per_ohm_m_s": {"300 K": [0.3, 2.1, 11, null], "600 K": [0.61, 2.0, 11, null], "900 K": [1.7, 2.4, 11, null]}, "conductivity_over_relaxation_time_by_axis_1e18_per_ohm_m_s": {"a": {"300 K": [0.27, 1.9, 11, null], "600 K": [0.57, 1.8, 10, null], "900 K": [1.6, 2.3, 10, null]}, "c": {"300 K": [0.36, 2.4, 12, null], "600 K": [0.7, 2.2, 12, null], "900 K": [1.9, 2.7, 12, null]}}, "undoped_seebeck_coefficient_microvolt_per_K": {"300 K": -290, "600 K": -150, "900 K": -113}, "undoped_seebeck_coefficient_with_scattering_by_density_of_states_microvolt_per_K": {"300 K": -312, "600 K": -142, "900 K": -95}, "undoped_seebeck_coefficient_by_axis_microvolt_per_K": {"a": {"300 K": -281, "600 K": -138, "900 K": -99}, "c": {"300 K": null, "600 K": -170, "900 K": -138}}, "undoped_conductivity_over_relaxation_time_1e18_per_ohm_m_s": {"300 K": 0.026, "600 K": 0.51, "900 K": 1.7}, "undoped_conductivity_over_relaxation_time_by_axis_1e18_per_ohm_m_s": {"a": {"300 K": 0.024, "600 K": 0.48, "900 K": 1.6}, "c": {"300 K": null, "600 K": 0.59, "900 K": 1.8}}, "undoped_carriers_of_each_sign_per_cm3": {"300 K": 7.4e+16, "600 K": 2e+18, "900 K": 8.7e+18}, "fermi_level_above_the_conduction_band_bottom_eV": {"300 K": [0.03, 0.17, 0.49, null], "600 K": [0.03, 0.15, 0.48, null], "900 K": [0.1, 0.15, 0.46, null]}, "conductivity_mass_in_electron_masses": {"300 K": [0.094, 0.13, 0.25, null], "600 K": [0.12, 0.15, 0.26, null], "900 K": [0.16, 0.17, 0.27, null]}, "seebeck_mass_in_electron_masses": {"300 K": [0.077, 0.1, 0.18, null], "600 K": [0.094, 0.11, 0.18, null], "900 K": [0.12, 0.12, 0.19, null]}, "highest_power_factor_over_relaxation_time_1e10_W_per_m_K2_s": {"300 K": 0.96, "600 K": 2.9, "900 K": 6.0}, "doping_at_that_power_factor_per_cm3": {"300 K": 2e+18, "600 K": 2e+19, "900 K": 1e+20}, "seebeck_coefficient_at_that_power_factor_microvolt_per_K": {"300 K": -129, "600 K": -101, "900 K": -71}, "with_a_coefficient_of_at_least_100_microvolt_per_K": {"highest_power_factor_over_relaxation_time_1e10_W_per_m_K2_s": {"900 K": 5.7}, "doping_at_that_power_factor_per_cm3": {"900 K": 4e+19}, "seebeck_coefficient_at_that_power_factor_microvolt_per_K": {"900 K": -101}}, "gap_of_these_bands_eV": 0.2}, "structure": {"cell": {"a": 4.039, "c": 16.707}, "sites": [["Cu", "2a", 0, 0, 0], ["In", "4e", 0, 0, 0.3409], ["P", "2c", 0, 0.5, 0.25], ["S", "4f", 0, 0.5, 0.5699]], "relaxed_in": "r²SCAN", "starting_structure": "a calculated one, made by putting other elements into a structure from the Materials Project or the Crystallography Open Database and relaxing it with the learned potential PET-OMat"}, "ground_state": {"method": "r²SCAN", "program": "dft", "energy_above_hull_meV_per_atom": 16, "magnetic_order": "none"}, "notes_on_the_results": {"notes": ["The undoped crystal's own electrons and holes change the coefficient by 10 μV/K or more up to 10¹⁸ per cm³ at 600 K and up to 10¹⁹ at 900 K, and the second set's often at heavier doping and lower temperature too. Those values hang on the gap, and on giving electrons and holes the same relaxation time. r²SCAN usually makes a gap too narrow. HSE06 gives these bands a gap of 0.97 eV.", "The bands have a gap of 0.20 eV, against a gap of 0.22 eV without spin–orbit coupling.", "Within 0.3 eV of their bottom, the conduction bands have minima at Γ (one valley).", "The sums count the calculated bands' states within 1.2 eV of the band edges, with BoltzTraP2's limit on the Fermi function's argument (fd._FD_XMAX) set to 60. For the second set, our script finds the mean squared velocity at each energy in bins of 0.005 meV, on up to eight randomly shifted k-meshes.", "BoltzTraP2 interpolated the bands from 433 k-points that symmetry leaves distinct, and misses further points near the edges by about 1 meV. The crystal's lattice planes lie up to 8.4 Å apart, so each k-point near a band edge was put on a line of 16 across the zone, at right angles to those planes. As a check, the sums were repeated with lines of half as many, and with a Fourier series that is smoother from one line to the next, and on a coarser mesh of the interpolated bands, each time with other random shifts. That changes the given tables of Seebeck coefficients and conductivities by 5% or less, with a coefficient's size taken as at least 86 μV/K and at most 500. Any that it changes by over 5%, or doesn't give, is null, as is an axis's coefficient wherever its conductivity is. So is any mass or power factor that rests on one, or itself changes by over 10%, or whose best doping isn't settled.", "A Seebeck coefficient is also null where the Fermi level would lie over 0.5 eV beyond the gap, which wasn't calculated.", "The highest power factor is sought among the dopings of 10¹⁷ to 10²¹ per cm³ that give the coefficient the carriers' own sign, and leave the Fermi level within 0.5 eV of the gap. At 900 K it is still rising at one of those limits. At 900 K its coefficient is under 100 μV/K in size, so the carriers' own conduction of heat would leave a poor thermoelectric."]}, "run_times": {"this_property": ["r²SCAN+SOC single point with band energies, 3 runs (6 atoms, 147 k-points): from 12 s (bands at 32 k-points) to 16 s (bands at 48 k-points) on 16 vCPUs (AMD EPYC), summing to 42 s.", "r²SCAN+SOC single point with band energies, 3 runs (6 atoms, 147 k-points): from 23 s (bands at 12 k-points) to 2.3 min (bands at 153 k-points) on 4 vCPUs, summing to 4.1 min.", "BoltzTraP2, band interpolation and Boltzmann transport, 4 runs (6 atoms, 8 bands): from 19 s to 47 s (both of those: 433 irreducible k-points) on 4 vCPUs (AMD EPYC), summing to 2.1 min.", "BoltzTraP2, band interpolation and search for valleys (6 atoms, 8 bands, 134 irreducible k-points): 9 s on 4 vCPUs (AMD EPYC).", "Together these used 37 vCPU-minutes."]}}